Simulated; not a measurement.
{"formula": "Ca2Ni6P3", "space_group": "P-62m", "property": "plasma frequency and Fermi velocity", "method": {"name": "r²SCAN", "program": "The DFT code and BoltzTraP2 26.3.1", "known_error": "In our tests on 28 metals, its plasma frequencies missed the measured ones by 13% in the median and were mostly too high, most of all in the magnets Fe and FeSn, at 1.7 and 2.6 times the measured."}, "notes": ["BoltzTraP2 interpolated the bands from 126 irreducible k-points. The sums over the Fermi surface are at 300 K, without spin–orbit coupling. The plasma frequency is Drude's, unscreened. All electrons are taken to have one mean free path λ, which isn't calculated. Correlations that make electrons heavier are left out."], "values": {"plasma_frequency_eV": 2.82, "rms_fermi_velocity_1e5_m_per_s": 3.29, "resistivity_times_mean_free_path_1e-16_ohm_m2": 21.4, "lowest_plasma_frequency_eV": 2.75, "highest_plasma_frequency_eV": 2.95, "resistivity_times_mean_free_path_along_best_axis_1e-16_ohm_m2": 17.4, "resistivity_times_mean_free_path_along_worst_axis_1e-16_ohm_m2": 24.2}, "structure": {"cell": {"a": 6.766, "c": 3.88}, "sites": [["Ca", "2c", "1/3", "2/3", 0], ["Ni", "3f", 0.2008, 0, 0], ["Ni", "3g", 0.7051, 0, 0.5], ["P", "3g", 0.3609, 0, 0.5]], "relaxed_in": "r²SCAN", "starting_structure": "a calculated one from the Alexandria database"}, "ground_state": {"method": "r²SCAN", "program": "dft", "energy_above_hull_meV_per_atom": 53, "magnetic_order": "none"}, "notes_on_the_results": {"notes": ["The plasma frequency is 2.75 eV in the ab plane and 2.95 along c, with a root mean square of 2.82. On their own k-mesh, these sums have 0.39 states per eV and atom at the Fermi level.", "The resistivity times λ is 24.2 × 10⁻¹⁶ Ω m² in the ab plane and 17.4 along c, with a harmonic mean of 21.4."]}, "run_times": {"this_property": ["r²SCAN single point with band energies (11 atoms, 360 k-points, bands at 56 k-points): 30 s on 4 vCPUs (AMD EPYC).", "r²SCAN single point with band energies, 2 runs (11 atoms, 360 k-points): 13 s (bands at 126 k-points) and 25 s (bands at 320 k-points) on 16 vCPUs (AMD EPYC).", "BoltzTraP2, band interpolation and Boltzmann transport, 2 runs (11 atoms, 6 bands): 3 s (56 irreducible k-points) and 3 s (126 irreducible k-points) on 4 vCPUs (AMD EPYC).", "Together these used 13 vCPU-minutes."]}}